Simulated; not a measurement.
{"material": "amorphous Al₇₄Si₁₈Y₈ oxide", "family": "amorphous high-κ oxides", "design": {"base": "Al", "second": "Si", "second_percent": 18, "third": "Y", "third_percent": 8, "fourth": null, "fourth_percent": 0, "nitrogen": 0}, "nominal_atomic_percent": {"Al": 28.57, "O": 61.39, "Si": 6.95, "Y": 3.09}, "method": "One cell of this glass, which learned potentials quenched from the melt and DFT then relaxed. One cell's values scatter about the glass's. Springs kept the hot anions from pairing. So fast a quench leaves more disorder than a real glass has, and the composition may really crystallise or unmix. VASP then calculated the cells in r²SCAN+rVV10 at one k-point, without spin. A cell counts as relaxed if no force is over 0.15 eV/Å. A learned potential proposes how the ions follow a strain or a field, and directions in which it slides are pinned. That can leave one cell's modulus a fifth too high. The moduli are Voigt's averages, an upper bound. Neighbours are counted within 1.32 times the cation's usual distance to its three nearest anions, and their means are over the cations. The mean bond length averages each kind of bond's median. The formation energy is from the elements' crystals and molecules, whose runs had their own cutoff and k-meshes, with no correction. The electrons' responses are plain r²SCAN's. The spectrum is of independent electrons on a finer mesh, with the empty bands raised by HSE06's shift. Tauc's line is fitted where α is 30,000 to 200,000 per cm, and no gap is given where it ends well below the cells' lowest transitions. The index is at 633 nm, from ε∞ in a finite field, with that spectrum's dispersion.", "check_against_measurements": {"summary": "Against measurements on dense films and bulk glasses of oxides and oxynitrides, this method's mean error, and its root-mean-square error in a change, were: density 1% low and 5% (45 cases); Young's modulus 18% low and 21% (29 cases); index 1% high and 3% (34 cases); dielectric constant κ 3% low and 37% (76 cases); Tauc gap 13% low and 23% (31 cases, and 1 with no value). Over amorphous materials of all sorts, they were 1% high and 2% for 50 bond lengths, and 1% high and 13% for 53 coordination numbers. No formation energy or thermal conductivity was compared.", "properties": {"density": {"bar": "met", "least_change_taken_as_resolved": "12%"}, "Young's modulus": {"bar": "missed, with an error in a change of 21% (23% among films), against a bar of 11% and 64% for predicting no change", "least_change_taken_as_resolved": "26%"}, "refractive index": {"bar": "missed, with an error in a change of 4.1% among films, against a bar of 3.5% and 19% for predicting no change", "least_change_taken_as_resolved": "7%"}, "dielectric constant κ": {"bar": "missed, with an error in a change of 37% (45% among films), against a bar of 15% and 90% for predicting no change", "least_change_taken_as_resolved": "57%"}, "Tauc gap": {"bar": "missed, with an error in a change of 23%, against a bar of 9% and 39% for predicting no change", "least_change_taken_as_resolved": "26%"}, "mean bond length": {"bar": "missed, with an error in a change of 2.7% among films, against a bar of 2% and 22% for predicting no change", "least_change_taken_as_resolved": "4%"}, "mean coordination number": {"bar": "missed, with an error in a change of 13% (15% among films), against a bar of 10% and 69% for predicting no change", "least_change_taken_as_resolved": "17%"}}}, "atoms_in_the_cell": {"Al": 29, "O": 62, "Si": 7, "Y": 3}, "density_g_per_cm3": 3.259, "youngs_modulus_gpa": 117.357, "mean_coordination": 4.564, "mean_bond_length_angstrom": 1.837, "formation_energy_ev_per_atom": -3.215, "static_dielectric_constant": 8.985, "refractive_index": 1.677, "tauc_gap_ev": 6.192, "bulk_modulus_gpa": 103.372, "shear_modulus_gpa": 44.766, "electronic_dielectric_constant": 2.77, "hse06_gap_between_levels_at_gamma_ev": 5.753, "failures": [], "structure_from_the_learned_potential": {"cubic_cell_side_angstrom": 10.471, "positions_angstrom": {"Al": [[5.192, 1.586, 6.497], [2.634, 7.179, 3.856], [8.724, 6.039, 5.822], [6.935, 3.368, 4.895], [2.91, 3.939, 2.853], [3.416, 1.34, 2.529], [9.896, 7.921, 3.437], [0.405, 2.533, 2.688], [8.352, 9.121, 6.67], [3.388, 2.04, 8.728], [6.387, 6.492, 1.205], [6.074, 7.766, 6.261], [9.397, 4.811, 3.602], [2.903, 9.24, 9.428], [8.726, 3.55, 0.647], [10.036, 1.291, 6.903], [4.482, 7.088, 8.916], [1.277, 8.404, 1.036], [4.637, 9.558, 4.539], [2.651, 1.008, 5.719], [6.222, 2.434, 9.501], [7.583, 7.412, 8.888], [9.128, 6.488, 1.074], [10.079, 9.466, 9.068], [6.015, 10.021, 8.764], [4.068, 4.74, 10.144], [6.084, 3.333, 2.195], [7.122, 8.587, 2.845], [4.219, 8.92, 1.744]], "O": [[9.096, 0.076, 6.045], [3.297, 5.602, 8.838], [2.89, 7.949, 8.073], [4.389, 2.874, 2.528], [0.858, 8.827, 3.906], [3.654, 8.558, 3.435], [1.872, 2.968, 9.183], [7.825, 7.025, 2.245], [6.705, 9.442, 7.195], [9.005, 4.842, 1.866], [5.347, 1.171, 8.232], [9.853, 6.369, 4.357], [6.307, 9.488, 4.186], [1.063, 8.878, 9.771], [7.184, 8.908, 9.863], [0.053, 0.521, 8.361], [9.352, 10.243, 0.006], [4.429, 0.145, 1.9], [2.003, 2.246, 1.906], [6.764, 1.906, 5.791], [3.044, 8.373, 0.562], [5.203, 6.095, 10.376], [7.887, 7.551, 6.004], [4.393, 0.688, 5.192], [2.242, 9.89, 6.41], [0.54, 5.876, 0.186], [7.474, 10.12, 1.872], [9.379, 3.853, 9.499], [2.965, 4.807, 1.078], [5.891, 5.152, 2.483], [3.569, 5.581, 3.629], [6.924, 0.809, 9.954], [2.383, 0.565, 3.878], [7.269, 2.651, 3.294], [5.388, 4.129, 4.858], [7.016, 3.499, 8.357], [10.105, 7.852, 1.627], [8.813, 5.409, 7.477], [5.723, 6.751, 4.79], [10.257, 3.363, 4.228], [2.287, 7.263, 5.557], [0.981, 4.526, 6.412], [6.055, 6.994, 7.937], [2.376, 3.216, 4.411], [5.693, 8.011, 1.804], [10.319, 0.916, 3.417], [6.942, 3.222, 0.626], [1.055, 4.52, 2.546], [4.55, 3.082, 9.75], [3.492, 2.141, 6.936], [1.001, 1.823, 5.977], [7.895, 6.378, 10.283], [9.238, 2.811, 7.091], [2.828, 0.534, 9.489], [8.085, 4.706, 4.853], [4.466, 8.599, 6.078], [9.87, 2.399, 1.257], [9.061, 8.354, 8.16], [8.623, 8.964, 3.828], [4.707, 8.945, 9.252], [1.818, 6.944, 2.249], [1.319, 10.086, 1.68]], "Si": [[7.782, 10.156, 0.316], [1.544, 5.564, 1.403], [1.044, 10.296, 3.275], [8.547, 3.876, 8.075], [1.069, 3.364, 5.351], [5.181, 5.479, 4.019], [2.863, 8.414, 6.513]], "Y": [[1.195, 4.864, 8.533], [8.02, 0.591, 4.063], [0.884, 1.293, 10.376]]}}, "structure_relaxed_by_dft": {"cubic_cell_side_angstrom": 10.447, "positions_angstrom": {"Al": [[5.178, 1.579, 6.487], [2.602, 7.178, 3.841], [8.723, 6.028, 5.823], [6.91, 3.366, 4.906], [2.899, 3.927, 2.841], [3.414, 1.338, 2.523], [9.867, 7.89, 3.421], [0.407, 2.531, 2.688], [8.34, 9.104, 6.637], [3.387, 2.026, 8.71], [6.385, 6.476, 1.203], [6.062, 7.752, 6.243], [9.347, 4.793, 3.6], [2.9, 9.21, 9.406], [8.699, 3.531, 0.653], [10.011, 1.299, 6.887], [4.479, 7.056, 8.892], [1.275, 8.377, 1.026], [4.622, 9.539, 4.527], [2.638, 1.015, 5.707], [6.206, 2.424, 9.48], [7.578, 7.379, 8.852], [9.115, 6.465, 1.063], [10.068, 9.448, 9.037], [6.007, 9.992, 8.74], [4.063, 4.721, 10.124], [6.069, 3.332, 2.191], [7.113, 8.567, 2.847], [4.219, 8.896, 1.732]], "O": [[9.08, 0.088, 6.025], [3.302, 5.575, 8.811], [2.884, 7.918, 8.059], [4.382, 2.871, 2.526], [0.871, 8.781, 3.882], [3.646, 8.539, 3.421], [1.875, 2.967, 9.16], [7.823, 7.008, 2.254], [6.692, 9.418, 7.17], [8.975, 4.826, 1.863], [5.321, 1.165, 8.223], [9.831, 6.347, 4.347], [6.292, 9.464, 4.181], [1.066, 8.834, 9.734], [7.173, 8.88, 9.829], [0.053, 0.535, 8.345], [9.348, 10.207, 0.009], [4.425, 0.147, 1.884], [2.007, 2.246, 1.906], [6.747, 1.895, 5.784], [3.041, 8.341, 0.562], [5.194, 6.074, 10.359], [7.873, 7.531, 5.987], [4.381, 0.691, 5.181], [2.224, 9.869, 6.399], [0.519, 5.855, 0.18], [7.459, 10.098, 1.867], [9.352, 3.832, 9.485], [2.951, 4.787, 1.07], [5.877, 5.144, 2.481], [3.547, 5.576, 3.612], [6.928, 0.809, 9.915], [2.381, 0.562, 3.87], [7.257, 2.669, 3.294], [5.364, 4.127, 4.86], [6.982, 3.5, 8.333], [10.081, 7.834, 1.614], [8.786, 5.418, 7.489], [5.705, 6.749, 4.775], [10.214, 3.35, 4.221], [2.275, 7.237, 5.549], [0.953, 4.549, 6.383], [6.043, 6.968, 7.911], [2.362, 3.214, 4.399], [5.692, 7.996, 1.799], [10.301, 0.909, 3.418], [6.921, 3.208, 0.624], [1.043, 4.5, 2.541], [4.538, 3.064, 9.738], [3.482, 2.143, 6.921], [0.998, 1.834, 5.974], [7.871, 6.36, 10.262], [9.211, 2.819, 7.069], [2.814, 0.525, 9.463], [8.063, 4.696, 4.874], [4.451, 8.584, 6.063], [9.842, 2.386, 1.264], [9.047, 8.337, 8.131], [8.617, 8.954, 3.824], [4.699, 8.918, 9.227], [1.805, 6.924, 2.235], [1.318, 10.059, 1.666]], "Si": [[7.775, 10.125, 0.309], [1.529, 5.542, 1.396], [1.046, 10.261, 3.263], [8.518, 3.876, 8.065], [1.055, 3.369, 5.338], [5.155, 5.474, 4.012], [2.851, 8.392, 6.504]], "Y": [[1.199, 4.861, 8.502], [8.007, 0.603, 4.046], [0.883, 1.312, 10.35]]}}, "run_times": ["melt and quench on the learned potential PET-MAD-S 1.6 (with VASP's single points, to correct its pressure), 6 runs (101 atoms): 3,451 to 6,630 s each on 4 vCPUs (AMD EPYC, Intel Xeon).", "r²SCAN+rVV10 relaxation in VASP, 6 runs (101 atoms): 196 to 473 s each on 16 vCPUs (AMD EPYC, Intel Xeon).", "r²SCAN response to a field in VASP, 4 runs (101 atoms): 560 to 1,079 s each on 16 vCPUs (AMD EPYC, Intel Xeon).", "r²SCAN+rVV10 force constants in VASP, 4 runs (101 atoms): 417 to 732 s each on 16 vCPUs (AMD EPYC).", "r²SCAN+rVV10 elastic constants in VASP, 6 runs (101 atoms): 600 to 957 s each on 16 vCPUs (AMD EPYC, Intel Xeon).", "HSE06 levels in VASP, 4 runs (101 atoms): 144 to 192 s each on 16 vCPUs (AMD EPYC).", "r²SCAN optical spectrum in VASP, 4 runs (101 atoms): 335 to 661 s each on 16 vCPUs (AMD EPYC, Intel Xeon)."]}